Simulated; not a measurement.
{"formula": "Pu2AsCl2", "space_group": "P-3m1", "property": "magnetic ground state among collinear orders", "method": {"name": "r²SCAN+rVV10", "program": "dft", "known_error": "On compounds of Ce, Yb and the actinides in our tests, it told rightly whether a magnet has a net moment or is an antiferromagnet in 29 of 41, and gave moments to 30 of 43 that have no magnetic order."}, "notes": ["The moments are spins alone, and a site's is that within a sphere whose radius is about 0.4 of its atom's shortest bond.", "The values with spin–orbit coupling rest on a further run, with no atom moved and the spins started along c. All the others leave it out. A small change in an actinide's spin doesn't show that the coupling matters little.", "The polarisation is averaged over about 0.1 eV.", "A partly filled 5f shell has several states in r²SCAN, and a calculation can end in one that is up to 0.1 eV per atom above the lowest, with another gap and another ranking of the magnetic orders. In our tests, r²SCAN's volumes for metals with moments on plutonium ran from 6% too small to 10% too large.", "The moments on plutonium are the spins alone, without the orbital moment, which opposes the spin and is usually as large or larger. The real moments on plutonium, and their order, may be quite different, and in many such metals they vanish. With five 5f electrons plutonium's real moment is about 1 μB at most, and with six it is zero, so a larger spin here doesn't mean a larger real moment.", "Without a U, r²SCAN+rVV10 can turn an insulating oxide or halide with moments into a metal.", "r²SCAN+rVV10 can give a metal moments that are too large, or that the real one lacks, and can choose the wrong order."], "caution": "Some of these results are doubtful; see the notes after them.", "structure": {"cell": {"a": 4.253, "c": 8.686}, "sites": [["Pu", "2d", "1/3", "2/3", 0.1901], ["As", "1a", 0, 0, 0], ["Cl", "2d", "1/3", "2/3", 0.6423]], "relaxed_in": "r²SCAN+rVV10", "starting_structure": "a calculated one from the Alexandria database"}, "values": {"magnetic_order": "ferromagnetic", "kind_of_order_is_decided_in_this_method": false, "net_moment_μB_per_formula_unit": 11.0, "magnetisation_T": 0.94, "site_moments_μB": {"Pu": 5.04, "As": -0.12}, "spin_polarisation_at_fermi_level_percent": 100, "whole_band_gap_of_the_insulating_spin_eV": 2.18, "with_spin_orbit": {"sizes_of_spin_moments_μB": {"Pu": 4.85}, "net_spin_moment_μB_per_formula_unit": 10.7}, "without_it_on_the_same_k_points": {"sizes_of_spin_moments_μB": {"Pu": 5.04}, "net_spin_moment_μB_per_formula_unit": 11.0}, "list_of_orders_from_another_structure_or_filling": [{"order": "spins opposed in none of the Pu–Pu pairs at 4.11 Å, none at 4.13 Å and all of the other Pu–Pu pairs at 5.91 Å", "energy_meV_per_magnetic_atom": -0.6}, {"order": "parallel spins", "energy_meV_per_magnetic_atom": 0}, {"order": "spins opposed in none of the Pu–Pu pairs at 4.11 Å, all at 4.13 Å and none of the other Pu–Pu pairs at 5.91 Å", "energy_meV_per_magnetic_atom": 18.2}, {"order": "spins opposed in all of the Pu–Pu pairs at 4.11 Å, none at 4.13 Å and all of the other Pu–Pu pairs at 5.91 Å", "energy_meV_per_magnetic_atom": 30}]}, "ground_state": {"method": "r²SCAN+rVV10", "program": "dft", "energy_above_hull_meV_per_atom": 43}, "notes_on_the_results": {"notes": ["By their coarse meshes of k-points, the list's energies can be several meV off.", "The runs in the list of orders had another structure, spin state or filling of the orbitals than the ground state, so their energies don't measure the coupling of its spins.", "The magnetic order is undecided, since the lowest states are too close to rank with confidence. One of them has opposed spins and no net moment, and the values are for another.", "This is the lowest state found from 23 collinear starts. The list's distances and energies, per Pu, are from rougher runs with fewer k-points, on one structure close to the final one. With the two compared states relaxed and with the full k-points, the best other state lies 1.2 meV per Pu higher. The list leaves out further states, from +29 up.", "Parallel spins gain 94 meV per Pu on leaving the crystal's symmetry, under which the electrons share a degenerate level's orbitals equally. That comes from filling some of those orbitals rather than others, together with the distortion, and mostly from the filling if the atoms hardly move.", "Spin–orbit coupling, which the search of orders leaves out, splits an f shell's levels by itself, so the real crystal may gain nothing by distorting.", "A distortion to a lower symmetry strains the crystal by up to 0.7% and shifts atoms by up to 0.01 Å, which is averaged out in the structure that is given.", "It is a half-metal, with its gap in the minority spin. DFT can miss strong correlation in the 5f bands of plutonium, so the real states at the Fermi level may be quite different."]}}